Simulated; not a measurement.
{"formula": "Fe2RhCl8", "space_group": "Cm", "property": "effective masses", "method": {"name": "r²SCAN+U+rVV10 without spin–orbit coupling or phonons, as the bare bands' conductivity masses, averaged over each edge's carriers at 300 K", "program": "The DFT code and BoltzTraP2 26.3.1"}, "notes": ["A carrier's mass is the harmonic mean over directions.", "The distance to the next band is the least at one k-point, among the states within 0.1 eV of the edge.", "The masses are averaged over magnetic domains.", "The moments are held in their order, which a real crystal may have lost at 300 K. Another order, even of nearly the same energy, can halve or double a heavy mass.", "Values are capped at 50 mₑ. A heavier mass is only rough, and the interpolation's noise can make it far too light.", "These masses can depend strongly on the U, and with the same U two codes differed by a quarter in one of our tests. Real carriers in such a crystal may hop as small polarons, which are left out.", "The remaining notes are on the crystal's structure and ground state.", "In our tests on five chlorides and bromides, the gap in r²SCAN with a U was up to 1.5 eV too narrow.", "r²SCAN+U+rVV10 can choose the wrong magnetic order, or give one to a crystal that really has none.", "With a U, an order of the d orbitals can distort a crystal far more than it really does."], "caution": "Some of these results are doubtful; see the notes after them.", "structure": {"cell": {"a": 13.212, "b": 6.887, "c": 5.985, "beta": 90.67}, "sites": [["Fe", "2a", 0, 0, 0], ["Fe", "2a", 0.3186, 0, 0.8626], ["Rh", "2a", 0.1508, 0, 0.4319], ["Cl", "2a", 0.3056, 0, 0.2471], ["Cl", "2a", 0.479, 0, 0.7665], ["Cl", "2a", 0.8428, 0, 0.0888], ["Cl", "2a", 0.9948, 0, 0.6234], ["Cl", "4b", 0.0841, 0.2399, 0.1855], ["Cl", "4b", 0.2177, 0.2341, 0.6716]], "relaxed_in": "r²SCAN+U+rVV10 (U = 2.5 eV on Fe)", "starting_structure": "a calculated one from the Alexandria database"}, "values": {"electron_mass_mₑ": 36, "electron_masses_by_direction_mₑ": {"along c": 13, "along a": "over 50", "along b": "over 50"}, "electron_density_of_states_mass_mₑ": 16, "effective_density_of_conduction_states_at_300_K_per_cm3": 1.5e+21, "distance_to_the_next_conduction_band_of_its_spin_eV": 0.02, "hole_mass_mₑ": 12, "hole_masses_by_direction_mₑ": {"at 6° from the normal to the ab plane": 4.3, "at 6° from a": 47, "along b": "over 50"}, "hole_density_of_states_mass_mₑ": 8.5, "effective_density_of_valence_states_at_300_K_per_cm3": 6.2e+20, "distance_to_the_next_valence_band_of_its_spin_eV": 0.44}, "ground_state": {"method": "r²SCAN+U+rVV10", "program": "dft", "energy_above_hull_meV_per_atom": 110, "magnetic_order": "antiferromagnetic", "kind_of_order_is_decided_in_this_method": false}, "notes_on_the_results": {"notes": ["Electrons: 12.9 mₑ along c, 310 along a and 670 along b, with a harmonic mean of 36.4. Their density-of-states mass, with all bands and valleys, is 15.6 mₑ. At the edge's own wavevector, the next band of its spin lies 0.11 eV higher. Among the states within 0.1 eV of the edge, that vertical distance falls to about 0.02 eV.", "Holes: 4.32 mₑ at 6° from the normal to the ab plane, 46.9 at 6° from a and 130 along b, with a harmonic mean of 11.5. Their density-of-states mass, with all bands and valleys, is 8.53 mₑ. At the edge's own wavevector, the next band of its spin lies 0.56 eV lower. Among the states within 0.1 eV of the edge, that vertical distance falls to about 0.44 eV.", "The magnetic cell is twice as large as the crystal's primitive cell. That folds the bands, so the next band can be the same one, brought from another wavevector.", "The remaining notes are on the crystal's structure and ground state.", "The crystal's relaxation began in space group C2/m with 11 atoms in the primitive cell, and didn't keep that symmetry.", "The magnetic order is undecided, since the lowest states are too close to rank with confidence."], "on_the_method": {"known_error": "We have no test on magnets or on bands as narrow as its electrons' and holes', whose masses depend strongly on the functional and the U, and whose real carriers often hop as small polarons."}}, "run_times": {"this_property": ["r²SCAN+U+rVV10 single point with band energies, 5 runs (22 atoms, 120 k-points, spin-polarised): from 2.1 min (bands at 55 k-points) to 5.9 min (bands at 320 k-points) on 16 vCPUs, summing to 17 min.", "BoltzTraP2, band interpolation and Boltzmann transport (22 atoms, 14 bands, 286 irreducible k-points): 6 s on 4 vCPUs (AMD EPYC).", "Together these used 4.6 vCPU-hours."]}}